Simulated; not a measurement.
{"formula": "HfIr4Zn2Ga", "space_group": "P4/mmm", "property": "relaxed structure and formation energy", "method": {"name": "r²SCAN", "program": "our DFT code", "known_error": "On alloys and other crystals with few anions or none in our tests, it missed measured formation enthalpies by 0.05 eV per atom and volumes by 1.5% on average. Its competing phases and elements may have used any of our builds. Put on one zero, their energies agreed within 0.13 meV per atom in nine of ten, but about one magnetic run in fifty ended in another state."}, "notes": ["A learned potential took the relaxation's first steps, and DFT finished it. No distortion of lower symmetry was looked for, except any that an order of spins or orbitals brings, so the crystal may be unstable against one.", "The values with spin–orbit coupling rest on a further run, with no atom moved. All the others leave it out. In our tests on six compounds, our DFT code and VASP differed by 0.01 eV per atom on average in the coupling's effect on the formation energy.", "The hull is built from a list of measured and predicted phases of these elements, in the same method. Most of those were relaxed by a learned potential and then loosely by DFT, which in a few left the potential's cell as it was.", "In our tests the cohesive energies of 22 transition metals missed by 0.4 eV per atom on average, and a compound carries its elements' errors in proportion.", "The states at the Fermi level are averaged over about 0.1 eV.", "A label such as Zn1 counts that element's sites, in the structure's order.", "The formation energy is relative to hcp Hf, fcc Ir, hcp Zn and α-Ga.", "Our list of phases has no other structure of this formula, so none was compared."], "values": {"formation_energy_eV_per_atom": -0.625, "energy_above_hull_meV_per_atom": 1, "cohesive_energy_eV_per_atom": 5.71, "band_gap_eV": 0.0, "states_at_fermi_level_per_eV_per_atom": 0.17, "unenhanced_sommerfeld_coefficient_mJ_per_K2_per_mol_of_atoms": 0.39, "density_g_per_cm3": 16.45, "volume_Å3_per_atom": 14.49, "magnetic_order": "none", "formation_energy_with_spin_orbit_eV_per_atom": -0.604, "band_gap_with_spin_orbit_eV": 0.0, "states_at_fermi_level_with_spin_orbit_per_eV_per_atom": 0.17, "dimensions_of_bonding": 3, "is_polar": false, "nearest_neighbours_Å": {"Ir–Ga": 2.61, "Ir–Zn": 2.61, "Hf–Ir": 2.71}, "neighbours": {"Hf": "8 Ir at 2.71 Å and 6 Zn (4 at 3.05 and 2 at 3.11 Å)", "Ir": "4 Zn (2 at 2.61 and 2 at 2.71 Å), 2 Ga at 2.61 Å, 2 Hf at 2.71 Å and 5 Ir (1 at 2.94 and 4 at 3.05 Å)", "Zn1": "8 Ir at 2.61 Å, 4 Ga at 3.05 Å and 2 Hf at 3.11 Å", "Zn2": "8 Ir at 2.71 Å, 4 Hf at 3.05 Å and 2 Ga at 3.11 Å", "Ga": "8 Ir at 2.61 Å and 6 Zn (4 at 3.05 and 2 at 3.11 Å)"}, "lowest_mixture_of_other_formulas": [{"formula": "Hf2Ir5Ga", "space_group": "Pbam", "share_of_atoms": 0.5, "formation_energy_eV_per_atom": -0.9, "structure_is_by_analogy": true}, {"formula": "Ir4Zn9", "space_group": "I4/mmm", "share_of_atoms": 0.299, "formation_energy_eV_per_atom": -0.305, "structure_is_from": "our own calculations"}, {"formula": "Ir2ZnGa", "space_group": "Fm-3m", "share_of_atoms": 0.161, "formation_energy_eV_per_atom": -0.406, "structure_is_from": "the Materials Project"}, {"formula": "Ir6ZnGa9", "space_group": "P1", "share_of_atoms": 0.04, "formation_energy_eV_per_atom": -0.505, "structure_is_from": "our own calculations"}], "energy_above_that_mixture_meV_per_atom": 1}, "structure": {"cell": {"a": 4.318, "c": 6.218}, "sites": [["Hf", "1a", 0, 0, 0], ["Ir", "4i", 0, 0.5, 0.2633], ["Zn", "1b", 0, 0, 0.5], ["Zn", "1c", 0.5, 0.5, 0], ["Ga", "1d", 0.5, 0.5, 0.5]], "relaxed_in": "r²SCAN", "before_relaxation": {"source": "a calculated one from the Open Quantum Materials Database", "space_group": "P4/mmm", "cell": {"a": 4.351, "c": 6.269}, "sites": [["Hf", "1a", 0, 0, 0], ["Ir", "4i", 0, 0.5, 0.2626], ["Zn", "1b", 0, 0, 0.5], ["Zn", "1c", 0.5, 0.5, 0], ["Ga", "1d", 0.5, 0.5, 0.5]]}}, "notes_on_the_results": {"notes": ["No lower state came from starting with parallel spins."]}, "run_times": {"relaxation_and_ground_state": ["The learned potential PET-MAD, first guess at the structure, which DFT may not use (8 atoms): 14 s on 4 vCPUs (AMD EPYC).", "Our DFT code, r²SCAN single point, 5 runs (8 atoms): from 6 s (256 k-points, light settings) to 13 s (720 k-points) on 4 vCPUs (AMD EPYC), summing to 47 s.", "Our DFT code, r²SCAN relaxation (8 atoms, 360 k-points, 5 steps): 18 s on 4 vCPUs (AMD EPYC).", "Our DFT code, r²SCAN single point with band energies (8 atoms, 392 k-points, bands at 186 k-points): 17 s on 4 vCPUs (AMD EPYC).", "Our DFT code, r²SCAN single point with density of states (8 atoms, 245 k-points, 1,960-point k-mesh for the density of states): 13 s on 4 vCPUs (AMD EPYC).", "Our DFT code, r²SCAN+SOC single point with density of states (8 atoms, 245 k-points, 1,960-point k-mesh for the density of states): 27 s on 16 vCPUs (AMD EPYC).", "Together these used 14 vCPU-minutes."]}}